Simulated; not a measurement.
{"formula": "Ta4AlC3", "space_group": "P6_3/mmc", "property": "relaxed structure and ground state", "method": {"name": "r²SCANh", "program": "dft", "in_general": "The crystal is relaxed with density functional theory in a plane-wave PAW code, using r²SCANh, a hybrid of r²SCAN with a tenth of exact exchange, with spin. DFT starts from a learned potential's guess (PET-MAD or PET-OMat) where that lies near the starting structure, and from the starting structure too where the guess goes far. A few collinear magnetic orders are tried wherever a moment survives, and the relaxation keeps the starting symmetry unless such an order lowers it. All this is at 0 K, for perfectly ordered crystals, without zero-point energy, spin–orbit coupling, a Hubbard U or long-range dispersion forces. Here r²SCAN relaxes each crystal first and searches its magnetic orders. r²SCANh then relaxes it again on a coarser k-mesh, and its energy is corrected to the usual mesh by the change that r²SCAN shows between the two. That leaves an error of about 2 meV per atom in an insulator, and up to 20 in a metal. Where both functionals give a crystal no moments and a gap of over 0.15 eV, and r²SCAN shows that the coarser mesh displaces its structure, that is corrected in the same way.", "caveats": ["Two forms have this group. This is β, with some Ta in trigonal prisms of C, and α is calculated apart."]}, "notes": ["r²SCANh began from r²SCAN's result, and ran on a coarser k-mesh. Its energy is corrected to the usual mesh by the change that r²SCAN shows between the two, which in a metal leaves it uncertain by 5 to 20 meV per atom."], "structure": {"cell": {"a": 3.081, "c": 24.592}, "sites": [["Ta", "4f", "1/3", "2/3", 0.0546], ["Ta", "4f", "1/3", "2/3", 0.6595], ["Al", "2c", "1/3", "2/3", 0.25], ["C", "2a", 0, 0, 0], ["C", "4e", 0, 0, 0.1103]], "relaxed_in": "r²SCANh", "starting_structure": "a calculated one from the Materials Project", "before_relaxation": {"space_group": "P6_3/mmc", "cell": {"a": 3.108, "c": 24.682}, "sites": [["Ta", "4f", "1/3", "2/3", 0.0546], ["Ta", "4f", "1/3", "2/3", 0.6592], ["Al", "2c", "1/3", "2/3", 0.25], ["C", "2a", 0, 0, 0], ["C", "4e", 0, 0, 0.1103]]}}, "values": {"volume_Å3_per_atom": 12.64, "density_g_per_cm3": 12.93, "formation_energy_eV_per_atom": -0.618, "band_gap_eV": 0.0, "magnetic_order": "none"}, "notes_on_the_results": {"notes": ["Relaxed Ta₄AlC₃: space group P6_3/mmc, 16 atoms in the primitive cell, 12.64 Å³ per atom, 12.93 g/cm³", "Neighbours: Ta1 has 6 C (3 at 2.23 and 3 at 2.25 Å) and 12 Ta (6 at 3.08, 3 at 3.13 and 3 at 3.22 Å) [TaC₆ trigonal prism]. Ta2 has 3 C at 2.15 Å, 3 Al at 2.85 Å and 9 Ta (6 at 3.08 and 3 at 3.13 Å). Al has 6 Ta at 2.85 Å and 6 Al at 3.08 Å [anticuboctahedron]. C1 has 6 Ta at 2.23 Å. C2 has 6 Ta (3 at 2.15 and 3 at 2.25 Å).", "Formation energy: −0.618 eV per atom, from bcc Ta (space group Im-3m), fcc Al (space group Fm-3m) and graphite (space group P6_3/mmc).", "Magnetism: no moments. No lower state with moments came from a search in r²SCAN, or from a start with high spins in r²SCANh.", "r²SCAN had relaxed the crystal to 12.71 Å³ per atom.", "Band gap (r²SCANh): none, so it is a metal."]}, "run_times": {"this_calculation": ["The learned potential PET-MAD, first guess at the structure, which DFT may not use (16 atoms): 8 s on 4 vCPUs (AMD EPYC).", "r²SCAN single point, 7 runs (16 atoms): from 3 s (64 k-points) to 34 s (288 k-points, spin-polarised, light settings) on 4 vCPUs (AMD EPYC), summing to 1.8 min.", "r²SCAN relaxation, 2 runs (16 atoms, 6 steps): 45 s (512 k-points) and 46 s (288 k-points) on 16 vCPUs (Intel Xeon).", "r²SCANh single point, 3 runs (16 atoms, 64 k-points): from 37 s to 59 s (spin-polarised) on 16 vCPUs (AMD EPYC), summing to 2.4 min.", "r²SCANh relaxation (16 atoms, 64 k-points, 7 steps): 2.6 min on 16 vCPUs (AMD EPYC).", "Together these used 1.9 vCPU-hours."]}}